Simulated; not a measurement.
{"formula": "TaNbIr2Ge2", "space_group": "Pm", "property": "effective masses", "method": {"name": "r²SCAN without spin–orbit coupling or phonons, as the bare bands' conductivity masses, averaged over each edge's carriers at 300 K", "program": "The DFT code and BoltzTraP2 26.3.1", "known_error": "In our tests against HSE06 with spin–orbit coupling, r²SCAN's mean masses were 8% off for the electrons of 12 semiconductors and 13% off for the holes of nine, which were mostly too light."}, "notes": ["A carrier's mass is the harmonic mean over directions.", "The distance to the next band is the least at one k-point, among the states within 0.1 eV of the edge.", "Spin–orbit coupling on its heavy atoms can change the masses markedly.", "Coordinates of k are in the reciprocal axes of the conventional cell.", "The remaining notes are on the crystal's structure and ground state.", "In an intermetallic compound, boride, carbide or silicide of a transition metal, the gap in r²SCAN can be too wide as well as too narrow."], "structure": {"cell": {"a": 8.464, "b": 4.232, "c": 12.697, "beta": 109.47}, "sites": [["Ta", "1a", 0, 0, 0], ["Ta", "1a", 0.2501, 0, 0.5], ["Ta", "1a", 0.5001, 0, 0], ["Ta", "1b", 0.125, 0.5, 0.75], ["Nb", "1a", 0.75, 0, 0.5], ["Nb", "1b", 0.3751, 0.5, 0.25], ["Nb", "1b", 0.6251, 0.5, 0.75], ["Nb", "1b", 0.8751, 0.5, 0.25], ["Ir", "1a", 0.1876, 0, 0.8751], ["Ir", "1a", 0.4371, 0, 0.3751], ["Ir", "1a", 0.6878, 0, 0.8754], ["Ir", "1a", 0.9382, 0, 0.3753], ["Ir", "1b", 0.0623, 0.5, 0.1246], ["Ir", "1b", 0.312, 0.5, 0.6249], ["Ir", "1b", 0.5623, 0.5, 0.1244], ["Ir", "1b", 0.8132, 0.5, 0.6252], ["Ge", "1a", 0.1251, 0, 0.2501], ["Ge", "1a", 0.3749, 0, 0.75], ["Ge", "1a", 0.625, 0, 0.2498], ["Ge", "1a", 0.8753, 0, 0.75], ["Ge", "1b", 0.0004, 0.5, 0.5002], ["Ge", "1b", 0.25, 0.5, 0], ["Ge", "1b", 0.4997, 0.5, 0.4999], ["Ge", "1b", 0.7501, 0.5, 0]], "relaxed_in": "r²SCAN", "starting_structure": "a calculated one from the Open Quantum Materials Database"}, "values": {"electron_mass_mₑ": 0.3, "electron_masses_by_direction_mₑ": {"normal to the ab plane": 0.25, "along b": 0.34, "along a": 0.34}, "electron_density_of_states_mass_mₑ": 0.35, "effective_density_of_conduction_states_at_300_K_per_cm3": 5.2e+18, "conduction_bottom_at": "zone-boundary point k = (0, 0.5, 0.5)", "distance_to_the_next_conduction_band_eV": 0.06, "hole_mass_mₑ": 0.75, "hole_masses_by_direction_mₑ": {"normal to the ab plane": 0.75, "along b": 0.75, "along a": 0.76}, "hole_density_of_states_mass_mₑ": 2.2, "effective_density_of_valence_states_at_300_K_per_cm3": 8.1e+19, "valence_top_at": "zone-boundary point k = (0, 0, 0.5)", "distance_to_the_next_valence_band_eV": 0.0}, "ground_state": {"method": "r²SCAN", "program": "dft", "energy_above_hull_meV_per_atom": 0, "magnetic_order": "none"}, "run_times": {"this_property": ["r²SCAN single point with band energies, 6 runs (24 atoms, 60 k-points): from 44 s (bands at 42 k-points) to 3.3 min (bands at 320 k-points) on 16 vCPUs (AMD EPYC), summing to 13 min.", "BoltzTraP2, band interpolation and Boltzmann transport (24 atoms, 13 bands, 796 irreducible k-points): 27 s on 4 vCPUs (AMD EPYC).", "Together these used 3.5 vCPU-hours."]}}